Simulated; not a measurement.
{"formula": "ZrP2", "space_group": "P4/nmm", "property": "plasma frequency and Fermi velocity", "method": {"name": "r²SCAN", "program": "The DFT code and BoltzTraP2 26.3.1", "known_error": "In our tests on 28 metals, its plasma frequencies missed the measured ones by 13% in the median and were mostly too high, most of all in the magnets Fe and FeSn, at 1.7 and 2.6 times the measured."}, "notes": ["BoltzTraP2 interpolated the bands from 1240 irreducible k-points. The sums over the Fermi surface are at 300 K, without spin–orbit coupling. The plasma frequency is Drude's, unscreened. All electrons are taken to have one mean free path λ, which isn't calculated. Correlations that make electrons heavier are left out."], "structure": {"origin_choice": 2, "cell": {"a": 3.567, "c": 7.968}, "sites": [["Zr", "2c", 0.25, 0.25, 0.2671], ["P", "2a", 0.75, 0.25, 0], ["P", "2c", 0.25, 0.25, 0.6163]], "relaxed_in": "r²SCAN", "starting_structure": "a calculated one from the Alexandria database"}, "values": {"plasma_frequency_eV": 5.17, "rms_fermi_velocity_1e5_m_per_s": 7.46, "resistivity_times_mean_free_path_1e-16_ohm_m2": 15.2, "lowest_plasma_frequency_eV": 2.09, "highest_plasma_frequency_eV": 6.16, "resistivity_times_mean_free_path_along_best_axis_1e-16_ohm_m2": 11.0, "resistivity_times_mean_free_path_along_worst_axis_1e-16_ohm_m2": 64.9}, "ground_state": {"method": "r²SCAN", "program": "dft", "energy_above_hull_meV_per_atom": 39, "magnetic_order": "none"}, "notes_on_the_results": {"notes": ["The plasma frequency is 6.16 eV in the ab plane and 2.09 along c, with a root mean square of 5.17. On their own k-mesh, these sums have 0.31 states per eV and atom at the Fermi level.", "The resistivity times λ is 11.0 × 10⁻¹⁶ Ω m² in the ab plane and 64.9 along c, with a harmonic mean of 15.2.", "The remaining notes are on the crystal's structure and ground state.", "The crystal lies 39 meV per atom above another structure of this formula, a measured one (COD 8104001) in space group Pnma."]}, "run_times": {"this_property": ["r²SCAN single point with band energies, 5 runs (6 atoms, 432 k-points): from 8 s (bands at 75 k-points) to 14 s (bands at 320 k-points) on 4 vCPUs, summing to 50 s.", "r²SCAN single point with band energies, 2 runs (6 atoms, 432 k-points): 5 s (bands at 455 k-points) and 6 s (bands at 1,240 k-points) on 16 vCPUs.", "BoltzTraP2, band interpolation and Boltzmann transport, 4 runs (6 atoms, 5 bands): from 5 s (75 irreducible k-points) to 12 s (1,240 irreducible k-points) on 4 vCPUs (AMD EPYC), summing to 29 s.", "Together these used 8.2 vCPU-minutes."]}}